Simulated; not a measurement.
{"pair": "Sr–Ta", "atomic_numbers": [38, 73], "series": ["Short-range repulsion between Sr and another atom", "Short-range repulsion between Ta and another atom"], "about": "The energy of two neutral atoms as they're pushed together, over that of the separate atoms in the same method. It sets how an ion scatters and slows in plasma etching, sputtering and implantation. Each value is that of the lowest electronic state found with the nuclei at rest. A real collision can be too fast to stay in that state, and can eject electrons, and in a solid the neighbours change the last few eV.", "method": "All-electron calculations in PySCF, spin-unrestricted, with scalar relativity (spin-free X2C), Gaussian nuclei, density fitting and no spin–orbit coupling. The basis is Dyall's uncontracted all-electron triple-zeta one, to which we added even-tempered diffuse functions, and d and f functions in its gaps. It has no counterpoise correction. Of the functionals, r²SCAN is the main one, and only ωB97M-V has a term for dispersion.", "search": "At each distance r²SCAN searched the spins and the numbers of filled σ, π, δ and φ orbitals, in the like double-zeta basis, with real orbitals and the symmetry C2v. It moved one electron at a time, tried the neighbouring distances' configurations and orbitals, and tried opposite spins on the two atoms. The other methods ranked up to twelve of its configurations within 2 eV of its lowest, in that basis. Its own lowest few and each of theirs were then run in the triple-zeta basis, where each method gives its lowest. They all start from r²SCAN's orbitals, so they can miss a state that it puts higher or lacks, as where Hartree–Fock would part the two spins further, or slide into another of the same symmetry. No solution's stability was tested, so one may be a saddle point, and too high. For each free atom, up to eight within 2 eV were run in every method. A d-block atom was also run from every high-spin filling of its s and d orbitals, and of their hybrids. Under about 100 eV, Hartree–Fock then made a like search of its own for the pair, and gives the lower of its two results. MP2 and CCSD(T) weren't run on that search's states.", "correlated_methods": "CCSD(T) is unrestricted MP2 in the triple-zeta basis, plus the difference between CCSD(T) and MP2 in the double-zeta one, without its highest empty orbitals. For the pair it's the lowest over the configurations that are lowest in r²SCAN, ωB97M-V or MP2. A run with an amplitude over 0.6 has broken down, and isn't counted, for the pair or for an atom. CCSD(T) also needs the same Hartree–Fock determinant in both bases. So under 100 eV it isn't given where a jump in the difference between their MP2 correlation energies suggests otherwise, as at about 0.2% of points. MP2 and CCSD(T) correlate the outer 35 of the 111 electrons, and are given only at distances where a gap still lies between those and the rest. In MP2 tests of four heavy pairs that freeze shallow shells, that raised the repulsion by up to 4% at 20 to 110 eV, and by up to 16% at a few eV.", "formulas": "ZBL, Kr–C and Molière aren't calculations of this pair. They're the general screened Coulomb formulas that simulators of sputtering and implantation use, with the last two on Firsov's screening length, as in SDTrimSP's manual (Mutzke et al., report IPP 2019-02).", "numerical_checks": "A sample of 89 pairs was searched again, about twice as widely. Atoms with open d shells are the hardest to search, and there is one such atom in 39 of those pairs, and two in 14. Of the sample's 1845 distances, the second search was over 0.05 eV lower at 5 (at worst by 0.08 eV, for Mg–La at 2.2 Å, or 4% of its energy of 2.11 eV), and the first at 4 (at worst by 0.12 eV, for Br–Zr at 2 Å, or 7.1% of its energy of -1.67 eV). At 24 test geometries of 12 pairs, a much finer grid, exact integrals on the same density, and dropping fewer nearly dependent functions each moved r²SCAN's repulsion by at most 0.004 eV, and at most 0.7%.", "lab_check": "This sort of pair hasn't been checked against measurements, which we have only for pairs of noble gases. Pairs of noble gases missed our check against 26 curves of 14 pairs, which were fitted to the scattering of fast beams between 1954 and 1974, and mostly come from one review (Leonas, Sov. Phys. Usp. 15, 266 (1973)). At the middles of those curves, from 0.4 to 78 eV, r²SCAN's closest approach is off by a mean 5.4% (the mark was 5%, the signed mean is +3.7% and the worst 13%), CCSD(T)'s by 5.4% and the ZBL formula's by 9.7%. In its changes between pairs, of a mean 0.61 Å, r²SCAN is off by 21% (the mark was a third), with the right sign in 219 of the 222 over 0.1 Å.", "doubts": ["All the methods lack spin–orbit coupling, which is strong in Ta. In rough tests of six pairs with W, Pt, Pb or Bi (smeared r²SCAN without spin, in the double-zeta basis), it raised the repulsion by 8 to 48% at 2 to 5 eV, and moved it by up to 5% near 35 eV, and by at most 0.6% over 200 eV. So the last few eV are probably too low, and the free atom's spin needn't be the real one's.", "Some of these results are doubtful; see the notes after them."], "free_atoms_in_r²SCAN": {"Sr": {"spin": 0, "highest_filled_level_eV": -3.58}, "Ta": {"spin": 3, "highest_filled_level_eV": -4.72}}, "energies_eV": [{"distance_Å": 0.35, "r²SCAN": 9394.9, "LDA": 9375.7, "PBE0": 9389.8, "ωB97M-V": 9395.6, "Hartree–Fock": 9398.2, "ZBL": 10368.8, "Kr–C": 9380.8, "Molière": 10691.7}, {"distance_Å": 0.4, "r²SCAN": 6438.8, "LDA": 6422.5, "PBE0": 6435.3, "ωB97M-V": 6440.1, "Hartree–Fock": 6445.1, "ZBL": 7135.7, "Kr–C": 6398.1, "Molière": 7628.0}, {"distance_Å": 0.45, "r²SCAN": 4540.8, "LDA": 4527.2, "PBE0": 4538.4, "ωB97M-V": 4542.3, "Hartree–Fock": 4547.8, "ZBL": 5050.0, "Kr–C": 4482.1, "Molière": 5557.2}, {"distance_Å": 0.5, "r²SCAN": 3236.5, "LDA": 3225.0, "PBE0": 3234.8, "ωB97M-V": 3238.0, "Hartree–Fock": 3243.0, "ZBL": 3655.7, "Kr–C": 3210.2, "Molière": 4111.2}, {"distance_Å": 0.6, "r²SCAN": 1692.3, "LDA": 1684.6, "PBE0": 1691.5, "ωB97M-V": 1693.6, "Hartree–Fock": 1696.0, "MP2": 1691.8, "CCSD(T)": 1693.6, "ZBL": 2019.2, "Kr–C": 1735.8, "Molière": 2324.8}, {"distance_Å": 0.7, "r²SCAN": 957.6, "LDA": 951.7, "PBE0": 957.5, "ωB97M-V": 959.1, "Hartree–Fock": 962.2, "MP2": 956.6, "CCSD(T)": 958.7, "ZBL": 1175.6, "Kr–C": 989.8, "Molière": 1355.3}, {"distance_Å": 0.8, "r²SCAN": 575.5, "LDA": 570.5, "PBE0": 575.6, "ωB97M-V": 577.1, "Hartree–Fock": 581.3, "MP2": 574.5, "CCSD(T)": 576.9, "ZBL": 711.9, "Kr–C": 586.4, "Molière": 807.1}, {"distance_Å": 0.9, "r²SCAN": 356.7, "LDA": 352.4, "PBE0": 357.0, "ωB97M-V": 358.4, "Hartree–Fock": 363.5, "MP2": 355.5, "CCSD(T)": 358.3, "ZBL": 444.8, "Kr–C": 357.1, "Molière": 488.4}, {"distance_Å": 1.0, "r²SCAN": 224.9, "LDA": 221.3, "PBE0": 225.4, "ωB97M-V": 227.1, "Hartree–Fock": 232.4, "MP2": 223.6, "CCSD(T)": 226.7, "ZBL": 285.3, "Kr–C": 221.9, "Molière": 299.3}, {"distance_Å": 1.1, "r²SCAN": 144.0, "LDA": 140.9, "PBE0": 144.7, "ωB97M-V": 146.1, "Hartree–Fock": 151.9, "MP2": 142.9, "CCSD(T)": 145.8, "ZBL": 187.2, "Kr–C": 140.0, "Molière": 185.2}, {"distance_Å": 1.2, "r²SCAN": 93.8, "LDA": 91.34, "PBE0": 94.49, "ωB97M-V": 95.81, "Hartree–Fock": 100.6, "MP2": 93.08, "CCSD(T)": 95.63, "ZBL": 125.4, "Kr–C": 89.37, "Molière": 115.6}, {"distance_Å": 1.3, "r²SCAN": 61.5, "LDA": 59.42, "PBE0": 62.15, "ωB97M-V": 63.41, "Hartree–Fock": 67.87, "MP2": 61.03, "CCSD(T)": 63.28, "ZBL": 85.55, "Kr–C": 57.56, "Molière": 72.66}, {"distance_Å": 1.4, "r²SCAN": 40.62, "LDA": 38.76, "PBE0": 41.22, "ωB97M-V": 42.28, "Hartree–Fock": 46.36, "MP2": 40.3, "CCSD(T)": 42.33, "ZBL": 59.38, "Kr–C": 37.35, "Molière": 45.94}, {"distance_Å": 1.5, "r²SCAN": 26.81, "LDA": 24.88, "PBE0": 27.1, "ωB97M-V": 28.13, "Hartree–Fock": 31.61, "MP2": 26.41, "CCSD(T)": 28.23, "ZBL": 41.85, "Kr–C": 24.38, "Molière": 29.19}, {"distance_Å": 1.6, "r²SCAN": 17.48, "LDA": 15.74, "PBE0": 17.76, "ωB97M-V": 18.75, "Hartree–Fock": 21.69, "MP2": 17.25, "CCSD(T)": 18.82, "ZBL": 29.91, "Kr–C": 15.99, "Molière": 18.63}, {"distance_Å": 1.8, "r²SCAN": 7.198, "LDA": 5.774, "PBE0": 7.52, "ωB97M-V": 8.352, "Hartree–Fock": 10.51, "MP2": 7.271, "CCSD(T)": 8.344, "ZBL": 15.83, "Kr–C": 6.964, "Molière": 7.678}, {"distance_Å": 2.0, "r²SCAN": 2.615, "LDA": 1.668, "PBE0": 3.052, "ωB97M-V": 3.899, "Hartree–Fock": 5.312, "MP2": 2.992, "CCSD(T)": 3.76, "ZBL": 8.711, "Kr–C": 3.073, "Molière": 3.203}, {"distance_Å": 2.2, "r²SCAN": 0.614, "LDA": -0.052, "PBE0": 1.049, "ωB97M-V": 1.937, "Hartree–Fock": 2.737, "MP2": 1.344, "CCSD(T)": 1.905, "ZBL": 4.938, "Kr–C": 1.37, "Molière": 1.35}, {"distance_Å": 2.4, "r²SCAN": -0.333, "LDA": -0.888, "PBE0": 0.086, "ωB97M-V": 0.976, "Hartree–Fock": 1.381, "MP2": 0.666, "CCSD(T)": 0.931, "ZBL": 2.862, "Kr–C": 0.616, "Molière": 0.574}, {"distance_Å": 2.6, "r²SCAN": -0.758, "LDA": -1.217, "PBE0": -0.351, "ωB97M-V": 0.269, "Hartree–Fock": 0.629, "MP2": 0.013, "CCSD(T)": 0.114, "ZBL": 1.686, "Kr–C": 0.279, "Molière": 0.245}], "closest_approach": {"about": "The turning point of a head-on collision with that energy in the centre-of-mass frame, by interpolating each method's energies.", "values": [{"energy_eV": 1, "distance_Å": {"r²SCAN": 2.147, "LDA": 2.06, "PBE0": 2.207, "ωB97M-V": 2.394, "Hartree–Fock": 2.486, "MP2": 2.297, "CCSD(T)": 2.386, "ZBL": 2.802, "Kr–C": 2.278, "Molière": 2.27}, "formulas'_errors_in_%_of_r²SCAN's_distance": {"ZBL": 30.5, "Kr–C": 6.1, "Molière": 5.7}, "of_the_methods_but_Hartree–Fock": {"spread_in_%_of_r²SCAN's_distance": 15.6, "against_ZBL": "all stop the atoms closer together"}}, {"energy_eV": 3, "distance_Å": {"r²SCAN": 1.975, "LDA": 1.914, "PBE0": 2.004, "ωB97M-V": 2.074, "Hartree–Fock": 2.173, "MP2": 1.999, "CCSD(T)": 2.065, "ZBL": 2.382, "Kr–C": 2.006, "Molière": 2.015}, "formulas'_errors_in_%_of_r²SCAN's_distance": {"ZBL": 20.6, "Kr–C": 1.6, "Molière": 2.0}, "of_the_methods_but_Hartree–Fock": {"spread_in_%_of_r²SCAN's_distance": 8.1, "against_ZBL": "all stop the atoms closer together"}}, {"energy_eV": 10, "distance_Å": {"r²SCAN": 1.727, "LDA": 1.693, "PBE0": 1.734, "ωB97M-V": 1.754, "Hartree–Fock": 1.814, "MP2": 1.726, "CCSD(T)": 1.755, "ZBL": 1.953, "Kr–C": 1.713, "Molière": 1.74}, "formulas'_errors_in_%_of_r²SCAN's_distance": {"ZBL": 13.1, "Kr–C": -0.9, "Molière": 0.7}, "of_the_methods_but_Hartree–Fock": {"spread_in_%_of_r²SCAN's_distance": 3.6, "against_ZBL": "all stop the atoms closer together"}}, {"energy_eV": 30, "distance_Å": {"r²SCAN": 1.473, "LDA": 1.458, "PBE0": 1.476, "ωB97M-V": 1.484, "Hartree–Fock": 1.514, "MP2": 1.47, "CCSD(T)": 1.485, "ZBL": 1.599, "Kr–C": 1.451, "Molière": 1.494}, "formulas'_errors_in_%_of_r²SCAN's_distance": {"ZBL": 8.5, "Kr–C": -1.5, "Molière": 1.4}, "of_the_methods_but_Hartree–Fock": {"spread_in_%_of_r²SCAN's_distance": 1.8, "against_ZBL": "all stop the atoms closer together"}}, {"energy_eV": 100, "distance_Å": {"r²SCAN": 1.185, "LDA": 1.179, "PBE0": 1.187, "ωB97M-V": 1.19, "Hartree–Fock": 1.202, "MP2": 1.183, "CCSD(T)": 1.189, "ZBL": 1.259, "Kr–C": 1.175, "Molière": 1.231}, "formulas'_errors_in_%_of_r²SCAN's_distance": {"ZBL": 6.2, "Kr–C": -0.9, "Molière": 3.9}, "of_the_methods_but_Hartree–Fock": {"spread_in_%_of_r²SCAN's_distance": 0.9, "against_ZBL": "all stop the atoms closer together"}}, {"energy_eV": 300, "distance_Å": {"r²SCAN": 0.937, "LDA": 0.934, "PBE0": 0.937, "ωB97M-V": 0.939, "Hartree–Fock": 0.942, "MP2": 0.936, "CCSD(T)": 0.938, "ZBL": 0.988, "Kr–C": 0.936, "Molière": 1.0}, "formulas'_errors_in_%_of_r²SCAN's_distance": {"ZBL": 5.5, "Kr–C": -0.1, "Molière": 6.7}, "of_the_methods_but_Hartree–Fock": {"spread_in_%_of_r²SCAN's_distance": 0.5, "against_ZBL": "all stop the atoms closer together"}}, {"energy_eV": 1000, "distance_Å": {"r²SCAN": 0.692, "LDA": 0.691, "PBE0": 0.692, "ωB97M-V": 0.692, "Hartree–Fock": 0.693, "MP2": 0.692, "CCSD(T)": 0.692, "ZBL": 0.732, "Kr–C": 0.698, "Molière": 0.758}, "formulas'_errors_in_%_of_r²SCAN's_distance": {"ZBL": 5.7, "Kr–C": 0.9, "Molière": 9.6}, "of_the_methods_but_Hartree–Fock": {"spread_in_%_of_r²SCAN's_distance": 0.2, "against_ZBL": "all stop the atoms closer together"}}, {"energy_eV": 3000, "distance_Å": {"r²SCAN": 0.511, "LDA": 0.511, "PBE0": 0.511, "ωB97M-V": 0.511, "Hartree–Fock": 0.512, "ZBL": 0.532, "Kr–C": 0.511, "Molière": 0.554}, "formulas'_errors_in_%_of_r²SCAN's_distance": {"ZBL": 4.1, "Kr–C": -0.2, "Molière": 8.4}, "of_the_methods_but_Hartree–Fock": {"spread_in_%_of_r²SCAN's_distance": 0.1, "against_ZBL": "all stop the atoms closer together"}}]}, "momentum_transfer_cross_section": {"about": "The classical scattering integral of 1 − cos θ over the impact area, at that energy in the centre-of-mass frame, by our own quadrature. A calculated curve counts only where it's positive, so the pair's attraction is left out. The nuclear stopping is the energy that the moving atom loses to one at rest, integrated over the impact area, and so is that area times half its loss in a head-on collision. It's for the elements' mean masses, and leaves out electronic stopping.", "values": [{"energy_eV": 100, "area_Å²": {"r²SCAN": 5.06, "LDA": 5.01, "PBE0": 5.07, "ωB97M-V": 5.1, "MP2": 5.03, "CCSD(T)": 5.1, "ZBL": 5.73, "Kr–C": 4.92, "Molière": 5.34}, "formulas'_errors_in_%_of_r²SCAN's_area": {"ZBL": 13.2, "Kr–C": -2.8, "Molière": 5.4}, "nuclear_stopping": {"Sr on Ta": {"energy_in_the_laboratory_eV": 148, "eV_Å²": {"r²SCAN": 330.0, "ZBL": 374.0}}, "Ta on Sr": {"energy_in_the_laboratory_eV": 307, "eV_Å²": {"r²SCAN": 682.0, "ZBL": 772.0}}}}, {"energy_eV": 300, "area_Å²": {"r²SCAN": 3.24, "LDA": 3.22, "PBE0": 3.25, "ωB97M-V": 3.25, "MP2": 3.23, "CCSD(T)": 3.25, "ZBL": 3.6, "Kr–C": 3.21, "Molière": 3.61}, "formulas'_errors_in_%_of_r²SCAN's_area": {"ZBL": 11.1, "Kr–C": -1.0, "Molière": 11.3}, "nuclear_stopping": {"Sr on Ta": {"energy_in_the_laboratory_eV": 445, "eV_Å²": {"r²SCAN": 635.0, "ZBL": 705.0}}, "Ta on Sr": {"energy_in_the_laboratory_eV": 920, "eV_Å²": {"r²SCAN": 1310.0, "ZBL": 1460.0}}}}, {"energy_eV": 1000, "area_Å²": {"r²SCAN": 1.83, "LDA": 1.82, "PBE0": 1.83, "ωB97M-V": 1.83, "MP2": 1.83, "CCSD(T)": 1.83, "ZBL": 2.03, "Kr–C": 1.85, "Molière": 2.16}, "formulas'_errors_in_%_of_r²SCAN's_area": {"ZBL": 11.2, "Kr–C": 1.0, "Molière": 18.0}, "nuclear_stopping": {"Sr on Ta": {"energy_in_the_laboratory_eV": 1484, "eV_Å²": {"r²SCAN": 1190.0, "ZBL": 1330.0}}, "Ta on Sr": {"energy_in_the_laboratory_eV": 3065, "eV_Å²": {"r²SCAN": 2470.0, "ZBL": 2740.0}}}}, {"energy_eV": 3000, "area_Å²": {"r²SCAN": 1.01, "LDA": 1.01, "PBE0": 1.01, "ωB97M-V": 1.01, "ZBL": 1.12, "Kr–C": 1.03, "Molière": 1.22}, "formulas'_errors_in_%_of_r²SCAN's_area": {"ZBL": 10.2, "Kr–C": 1.1, "Molière": 20.0}, "nuclear_stopping": {"Sr on Ta": {"energy_in_the_laboratory_eV": 4453, "eV_Å²": {"r²SCAN": 1990.0, "ZBL": 2190.0}}, "Ta on Sr": {"energy_in_the_laboratory_eV": 9195, "eV_Å²": {"r²SCAN": 4100.0, "ZBL": 4520.0}}}}]}, "electronic_states": {"about": "In r²SCAN. The screening is the energy as a share of the bare nuclei's repulsion. The spin is the excess of electrons with one spin over those with the other, or 2S. Where S² is well over S(S + 1), the determinant mixes several spin states, and its spin needn't be the true ground state's. Other methods' spins are given where their lowest configuration's differs. A dipole is positive if the second atom's end is. The next configuration's energy is over the lowest's, and is given only where one that was run lies within 1 eV. It has to differ in its numbers of σ, π, δ or φ electrons, or of doubly filled orbitals.", "values": [{"distance_Å": 0.35, "screening": 0.0823, "electrons": "40 σ, 46 π, 21 δ, 4 φ", "spin": 3, "S²": 3.76, "highest_filled_level_eV": -3.02, "dipole_D": -2.23, "next_configuration_eV": 0.55, "starts_tried": 18}, {"distance_Å": 0.4, "screening": 0.0645, "electrons": "40 σ, 47 π, 20 δ, 4 φ", "spin": 1, "S²": 0.76, "highest_filled_level_eV": -4.0, "dipole_D": -0.26, "starts_tried": 14}, {"distance_Å": 0.45, "screening": 0.0512, "electrons": "40 σ, 47 π, 20 δ, 4 φ", "spin": 1, "S²": 0.76, "highest_filled_level_eV": -4.8, "dipole_D": 2.2, "next_configuration_eV": 0.84, "starts_tried": 13}, {"distance_Å": 0.5, "screening": 0.0405, "electrons": "40 σ, 47 π, 20 δ, 4 φ", "spin": 1, "S²": 0.78, "highest_filled_level_eV": -5.04, "dipole_D": -1.6, "starts_tried": 12}, {"distance_Å": 0.6, "screening": 0.0254, "electrons": "40 σ, 47 π, 20 δ, 4 φ", "spin": 1, "S²": 0.76, "highest_filled_level_eV": -5.04, "dipole_D": -2.35, "starts_tried": 11}, {"distance_Å": 0.7, "screening": 0.0168, "electrons": "40 σ, 47 π, 20 δ, 4 φ", "spin": 1, "S²": 0.76, "highest_filled_level_eV": -4.83, "dipole_D": -2.03, "starts_tried": 11}, {"distance_Å": 0.8, "screening": 0.0115, "electrons": "40 σ, 47 π, 20 δ, 4 φ", "spin": 1, "S²": 0.75, "highest_filled_level_eV": -4.58, "dipole_D": -1.54, "starts_tried": 12}, {"distance_Å": 0.9, "screening": 0.00804, "electrons": "41 σ, 46 π, 20 δ, 4 φ", "spin": 3, "S²": 3.76, "highest_filled_level_eV": -4.42, "dipole_D": -0.66, "spin_in_other_methods": {"PBE0": 1, "ωB97M-V": 1, "Hartree–Fock": 1, "CCSD(T)": 1}, "next_configuration_eV": 0.05, "starts_tried": 16}, {"distance_Å": 1.0, "screening": 0.00563, "electrons": "41 σ, 46 π, 20 δ, 4 φ", "spin": 3, "S²": 3.76, "highest_filled_level_eV": -4.8, "dipole_D": -0.81, "next_configuration_eV": 0.28, "starts_tried": 18}, {"distance_Å": 1.1, "screening": 0.00397, "electrons": "42 σ, 45 π, 20 δ, 4 φ", "spin": 1, "S²": 0.76, "highest_filled_level_eV": -4.08, "dipole_D": -0.55, "next_configuration_eV": 0.84, "starts_tried": 16}, {"distance_Å": 1.2, "screening": 0.00282, "electrons": "42 σ, 46 π, 19 δ, 4 φ", "spin": 3, "S²": 3.76, "highest_filled_level_eV": -4.35, "dipole_D": -0.4, "spin_in_other_methods": {"LDA": 1, "MP2": 1}, "next_configuration_eV": 0.27, "starts_tried": 18}, {"distance_Å": 1.3, "screening": 0.002, "electrons": "42 σ, 46 π, 19 δ, 4 φ", "spin": 3, "S²": 3.76, "highest_filled_level_eV": -3.61, "dipole_D": -0.49, "next_configuration_eV": 0.82, "starts_tried": 16}, {"distance_Å": 1.4, "screening": 0.00142, "electrons": "42 σ, 46 π, 19 δ, 4 φ", "spin": 3, "S²": 3.76, "highest_filled_level_eV": -2.96, "dipole_D": -0.72, "spin_in_other_methods": {"Hartree–Fock": 5}, "next_configuration_eV": 0.29, "starts_tried": 22}, {"distance_Å": 1.5, "screening": 0.00101, "electrons": "42 σ, 47 π, 18 δ, 4 φ", "spin": 3, "S²": 3.77, "highest_filled_level_eV": -2.84, "dipole_D": -1.02, "spin_in_other_methods": {"Hartree–Fock": 5}, "next_configuration_eV": 0.11, "starts_tried": 18}, {"distance_Å": 1.6, "screening": 0.0007, "electrons": "42 σ, 47 π, 18 δ, 4 φ", "spin": 3, "S²": 3.78, "highest_filled_level_eV": -2.74, "dipole_D": -1.5, "spin_in_other_methods": {"Hartree–Fock": 5}, "next_configuration_eV": 0.32, "starts_tried": 20}, {"distance_Å": 1.8, "screening": 0.000324, "electrons": "43 σ, 46 π, 18 δ, 4 φ", "spin": 5, "S²": 8.78, "highest_filled_level_eV": -3.08, "dipole_D": -5.2, "spin_in_other_methods": {"LDA": 1, "PBE0": 1, "ωB97M-V": 1, "MP2": 1, "CCSD(T)": 1}, "next_configuration_eV": 0.09, "starts_tried": 29}, {"distance_Å": 2.0, "screening": 0.000131, "electrons": "43 σ, 46 π, 18 δ, 4 φ", "spin": 5, "S²": 8.82, "highest_filled_level_eV": -3.4, "dipole_D": -4.98, "spin_in_other_methods": {"LDA": 1, "ωB97M-V": 1, "MP2": 1, "CCSD(T)": 1}, "next_configuration_eV": 0.23, "starts_tried": 27}, {"distance_Å": 2.2, "screening": 3.38e-05, "electrons": "43 σ, 46 π, 18 δ, 4 φ", "spin": 5, "S²": 8.91, "highest_filled_level_eV": -3.15, "dipole_D": -4.46, "spin_in_other_methods": {"MP2": 1}, "next_configuration_eV": 0.29, "starts_tried": 22}, {"distance_Å": 2.4, "screening": -2e-05, "electrons": "43 σ, 46 π, 18 δ, 4 φ", "spin": 5, "S²": 9.07, "highest_filled_level_eV": -3.01, "dipole_D": -3.13, "next_configuration_eV": 0.38, "starts_tried": 24}, {"distance_Å": 2.6, "screening": -4.93e-05, "electrons": "43 σ, 46 π, 18 δ, 4 φ", "spin": 5, "S²": 9.18, "highest_filled_level_eV": -2.82, "dipole_D": -2.36, "next_configuration_eV": 0.11, "starts_tried": 21}]}, "convergence_with_the_basis": [{"distance_Å": 0.5, "r²SCAN_eV": {"double_zeta": 3261.4, "triple_zeta": 3236.5, "quadruple_zeta": 3232.7}, "triple_over_quadruple_in_%": 0.1}, {"distance_Å": 0.9, "r²SCAN_eV": {"double_zeta": 360.3, "triple_zeta": 356.7, "quadruple_zeta": 354.4}, "triple_over_quadruple_in_%": 0.6}, {"distance_Å": 1.5, "r²SCAN_eV": {"double_zeta": 27.23, "triple_zeta": 26.81, "quadruple_zeta": 26.5}, "triple_over_quadruple_in_%": 1.2}, {"distance_Å": 2.0, "r²SCAN_eV": {"double_zeta": 2.726, "triple_zeta": 2.615, "quadruple_zeta": 2.572}, "triple_over_quadruple_in_%": 1.7}], "against_VASP": {"about": "How close VASP's PAW files can come. These are other runs than those above: r²SCAN without spin and with Fermi smearing of 0.3 eV, for the pair and its atoms, so that both codes treat spin and occupations alike. The values are free energies. VASP had its PBE-made files, a cubic box of 11 Å and the stated cutoff. Its error is against PySCF with all electrons, and includes those of its frozen cores, its overlapping spheres, its cutoff and its box, and that of PySCF's basis. The box's reached 3.5% in tests with Cs, at 3 eV. VASP's error is given as a percentage only where the all-electron repulsion is over 3 eV. A null is a run that didn't converge or finish, as VASP's may not where its spheres overlap far.", "values": [{"distance_Å": 1.1, "all_electrons_eV": 142.9, "VASP_eV": {"Sr_sv and Ta at 400 eV": 76.49, "Sr_sv and Ta_pv at 400 eV": 130.7, "Sr_sv_GW and Ta_sv_GW at 900 eV": 146.0}, "error_in_%": {"Sr_sv and Ta at 400 eV": -46.5, "Sr_sv and Ta_pv at 400 eV": -8.5, "Sr_sv_GW and Ta_sv_GW at 900 eV": 2.2}}, {"distance_Å": 1.2, "all_electrons_eV": 92.75, "VASP_eV": {"Sr_sv and Ta at 400 eV": 56.43, "Sr_sv and Ta_pv at 400 eV": 95.7, "Sr_sv_GW and Ta_sv_GW at 900 eV": 98.78}, "error_in_%": {"Sr_sv and Ta at 400 eV": -39.2, "Sr_sv and Ta_pv at 400 eV": 3.2, "Sr_sv_GW and Ta_sv_GW at 900 eV": 6.5}}, {"distance_Å": 1.3, "all_electrons_eV": 60.79, "VASP_eV": {"Sr_sv and Ta at 400 eV": 43.27, "Sr_sv and Ta_pv at 400 eV": 67.94, "Sr_sv_GW and Ta_sv_GW at 900 eV": 65.83}, "error_in_%": {"Sr_sv and Ta at 400 eV": -28.8, "Sr_sv and Ta_pv at 400 eV": 11.7, "Sr_sv_GW and Ta_sv_GW at 900 eV": 8.3}}, {"distance_Å": 1.4, "all_electrons_eV": 39.85, "VASP_eV": {"Sr_sv and Ta at 400 eV": 32.27, "Sr_sv and Ta_pv at 400 eV": 45.96, "Sr_sv_GW and Ta_sv_GW at 900 eV": 43.02}, "error_in_%": {"Sr_sv and Ta at 400 eV": -19.0, "Sr_sv and Ta_pv at 400 eV": 15.3, "Sr_sv_GW and Ta_sv_GW at 900 eV": 8.0}}, {"distance_Å": 1.5, "all_electrons_eV": 25.88, "VASP_eV": {"Sr_sv and Ta at 400 eV": 22.83, "Sr_sv and Ta_pv at 400 eV": 29.84, "Sr_sv_GW and Ta_sv_GW at 900 eV": 27.54}, "error_in_%": {"Sr_sv and Ta at 400 eV": -11.8, "Sr_sv and Ta_pv at 400 eV": 15.3, "Sr_sv_GW and Ta_sv_GW at 900 eV": 6.4}}, {"distance_Å": 1.6, "all_electrons_eV": 16.52, "VASP_eV": {"Sr_sv and Ta at 400 eV": 15.45, "Sr_sv and Ta_pv at 400 eV": 18.74, "Sr_sv_GW and Ta_sv_GW at 900 eV": 17.3}, "error_in_%": {"Sr_sv and Ta at 400 eV": -6.5, "Sr_sv and Ta_pv at 400 eV": 13.4, "Sr_sv_GW and Ta_sv_GW at 900 eV": 4.7}}, {"distance_Å": 1.8, "all_electrons_eV": 6.124, "VASP_eV": {"Sr_sv and Ta at 400 eV": 6.221, "Sr_sv and Ta_pv at 400 eV": 6.757, "Sr_sv_GW and Ta_sv_GW at 900 eV": 6.324}, "error_in_%": {"Sr_sv and Ta at 400 eV": 1.6, "Sr_sv and Ta_pv at 400 eV": 10.3, "Sr_sv_GW and Ta_sv_GW at 900 eV": 3.3}}, {"distance_Å": 2.0, "all_electrons_eV": 1.696, "VASP_eV": {"Sr_sv and Ta at 400 eV": 1.891, "Sr_sv and Ta_pv at 400 eV": 1.953, "Sr_sv_GW and Ta_sv_GW at 900 eV": 1.774}}, {"distance_Å": 2.2, "all_electrons_eV": -0.103, "VASP_eV": {"Sr_sv and Ta at 400 eV": -0.033, "Sr_sv and Ta_pv at 400 eV": 0.01, "Sr_sv_GW and Ta_sv_GW at 900 eV": -0.08}}, {"distance_Å": 2.4, "all_electrons_eV": -0.855, "VASP_eV": {"Sr_sv and Ta at 400 eV": -0.855, "Sr_sv and Ta_pv at 400 eV": -0.804, "Sr_sv_GW and Ta_sv_GW at 900 eV": -0.846}}]}, "notes_on_the_results": {"doubts": ["At 2.2, 2.4 Å a coupled-cluster amplitude is over 0.25, so one determinant describes the pair poorly, and MP2 and CCSD(T) are less sure there."]}, "run_times": ["a free atom's levels in PySCF, in r²SCAN and then Hartree–Fock, to choose its frozen core, 2 runs (1 atoms): 3 to 37 s each on 16 vCPUs (AMD EPYC).", "all-electron runs of a free atom in PySCF: a search of its configurations in r²SCAN, and then LDA, PBE0, ωB97M-V, Hartree–Fock, MP2 and CCSD(T), 2 runs (1 atoms): 34 to 388 s each on 16 vCPUs (AMD EPYC, Intel Xeon).", "all-electron runs of the pair at each distance in PySCF: a search of its configurations in r²SCAN, and then LDA, PBE0, ωB97M-V, Hartree–Fock, MP2 and CCSD(T) (2 atoms): 16,811 s on 32 vCPUs (Intel Xeon).", "a search of the pair's configurations, in all-electron Hartree–Fock in PySCF (2 atoms): 8,276 s on 32 vCPUs (AMD EPYC).", "all-electron runs of a free atom in PySCF, from each high-spin filling of its s and d orbitals: r²SCAN, LDA, PBE0, ωB97M-V, Hartree–Fock, MP2 and CCSD(T) (1 atoms): 281 s on 16 vCPUs (Intel Xeon).", "all-electron r²SCAN single points without spin in PySCF, of the pair and its atoms (2 atoms): 492 s on 16 vCPUs (Intel Xeon)."]}